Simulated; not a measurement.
{"formula": "MgSO4", "space_group": "Cmcm", "property": "point defect", "of": {"defect": "F on O's site", "site": ["O", "8f", 0, 0.2493, 0.0621]}, "method": {"name": "HSE06 supercell at one k-point, with the atoms held where r²SCAN left them after a search in PBEsol, and corrected for its size", "program": "VASP 6.6.1, with our DFT code for the band gap and the permittivities, and pydefect 0.10.1 for the correction", "known_error": "Twenty donors' levels were 0.13 eV from measured ones on average, but the eight deeper than 0.1 eV were 0.3 off and the worst 1.2; it binds localised holes less deeply than our study in r²SCAN, by up to 2 eV in the widest gaps."}, "notes": ["Only the nearest neighbours are listed, so longer bonds may be left out.", "The remaining notes are on the crystal's structure and ground state.", "The gap in r²SCAN is typically 20 to 30% too narrow, by our tests."], "caution": "Some of these results are doubtful; see the notes after them.", "structure": {"cell": {"a": 5.184, "b": 7.899, "c": 6.464}, "sites": [["Mg", "4a", 0, 0, 0], ["S", "4c", 0, 0.351, 0.25], ["O", "8f", 0, 0.2493, 0.0621], ["O", "8g", 0.2346, 0.4622, 0.25]], "relaxed_in": "r²SCAN", "starting_structure": "a measured one from the Crystallography Open Database"}, "values": {"host_band_gap_eV": 7.79, "stable_charges": [1, -1], "transition_levels": [{"charges": "+1/-1", "above_valence_band_eV": 3.74, "below_conduction_band_eV": 4.05}]}, "ground_state": {"method": "r²SCAN", "program": "our DFT code", "energy_above_hull_meV_per_atom": 0, "magnetic_order": "none"}, "notes_on_the_results": {"notes": ["Charges from +1 to −1 were calculated, in a supercell of 96 atoms whose images lie 10.4 Å apart. There, at one mean-value k-point, away from Γ, VASP relaxed ten defect structures with PBEsol, and then, with r²SCAN, the best at each charge that the defect held. A relaxation stops, often at its first step in the second functional, once it is predicted to gain under 4 meV more in the first or 8 meV in the second, and that gain is counted. One that runs out of steps may have up to 50 meV left. The size correction (after Kumagai and Oba) uses a static permittivity of 5.0 to 8.6 by axis. Of two sites it is on the one that is lowest at a charge of +1, by 0.14 eV in PBEsol. Its other charges were started only there, and on another site its levels may differ.", "VASP then ran HSE06 on four of the defect's structures and on the perfect cell, with the atoms held. Those are the states that were stable in r²SCAN or might become so, and the hybrid hasn't tested any other charge. The valence-band top is the perfect cell's highest level, moved by r²SCAN's step from its k-point to the true top, and the gap of 7.8 eV is HSE06's by our DFT code.", "As the Fermi level rises through the gap, the defect's charge goes from +1 to −1. (+1/−1) lies 3.74 eV above the valence-band top and 4.05 eV below the conduction-band bottom. It takes more than one electron at once (negative U), and there the charge 0 lies 0.47 eV higher.", "Counting from the valence-band top, the study from r²SCAN's energies, in the same gap, has (+1/0) unsettled at 3.39 eV; (0/−1) at 3.85 eV. That study's energy at a charge of 0 isn't plain r²SCAN's, whose self-interaction tends to spread a carrier. The trapped hole's energy is taken from its orbital, as calculated in the same structure without that carrier.", "At a charge of +1, it has 1 S at 1.60 Å and 1 Mg at 2.18 Å, where O had 1 S at 1.46 Å and 1 Mg at 2.01 Å. At a charge of −1, it has 1 Mg at 1.87 Å, where O had 1 S at 1.46 Å and 1 Mg at 2.01 Å (of which 1 S is now 2.94 Å away), and lies 0.8 Å off the site, and one S atom has moved 0.9 Å away from the defect's site.", "With self-interaction taken out, the study in r²SCAN traps a hole 3.85 eV from the valence-band top, at a charge of 0. Methods can differ by half an eV or more on such a carrier, even on one structure.", "HSE06 often makes so wide a gap too narrow, by a few tenths of an eV or, in the widest, by over 2 eV, so levels may lie further from one edge or both than is given, and one just inside the true gap may be missed."]}, "run_times": {"this_property": ["Our DFT code, r²SCAN single point (12 atoms, 72 k-points): 6 s on 4 vCPUs (AMD EPYC).", "Our DFT code, HSE06 single point with band energies (12 atoms, 48 k-points, bands at 1 k-point): 16 s on 16 vCPUs (AMD EPYC).", "Our DFT code, r²SCAN single point with band energies (12 atoms, 180 k-points, bands at 4 k-points): 10 s on 4 vCPUs (AMD EPYC).", "Our DFT code, r²SCAN DFPT Γ-point phonons, permittivity and Born charges with their ground state (12 atoms, 72 k-points, further k-points of its own for the field's response): 17 s on 16 vCPUs (AMD EPYC).", "pydefect, finite-size charge corrections, 15 runs: 2 to 4 s each on 4 vCPUs, summing to 39 s.", "Its runs, timed or not, include those on the perfect crystal, and the semilocal search for the defect's structures."]}}